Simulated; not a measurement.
{"material": "amorphous Sn₀.₈Lu₀.₂O₁.₉ on 4H-SiC", "family": "amorphous insulators on GaN and silicon carbide", "design": {"channel": "4H-SiC", "host": "Sn", "guest": "Lu", "share": 0.2, "nitrogen": 0}, "what": "one periodic stack of amorphous Sn₀.₈Lu₀.₂O₁.₉ and 4H-SiC(0001), with two interfaces", "formula": "Lu6Sn24C120H24O69Si120", "method": "Quenched from the melt with the learned potential PET-MAD, and partly relaxed in r²SCAN with the channel's inner planes held. The barriers use this stack's line-up, HSE06 edges for the channel, and dielectric-dependent PBE0 edges for the vibrating glass. The channel is two mirrored halves, whose backs are capped with hydrogen and face each other across a gap.", "check_against_measurements": {"summary": "Barriers for holes were compared with 18 photoemission values from three groups, mostly of simple oxides on GaN. A change of insulator within one group's values was 0.63 eV off, against 1.03 eV for predicting no change, but among the metal oxides alone it was hardly better than predicting no change. Barriers for electrons failed the same check (1.6 eV off, no better than no change), and oxynitrides, the interface's own dipole and the other properties are unchecked.", "properties": {"barrier for holes": {"bar": "missed, with an error in a change of 0.63 eV, where 0.5 was allowed and predicting no change gives 1.03", "least_change_taken_as_resolved": "0.65 eV"}}, "failed": {"barrier for electrons": "an error in a change of 1.63 eV, against a bar of 0.50 and 1.60 for predicting no change"}}, "known_limit": "Against 12 measured cases on GaN and SiC, ten of this method's conduction edges were within about 0.8 eV, as often high as low. MgO's was about 3 eV too low, and that of an oxide of Al and Ti 1.5 eV too high. So a change in the barrier for electrons between insulators was no better than predicting none.", "caveats": ["By our own rule, a cell is partly crystallised if its cations' strongest Bragg peak is over half a perfect crystal's. Glassy ones have 0.15 to 0.4 of it, and some lie between.", "The hybrid's gaps of these glasses can miss those of real films by about 2 eV either way. Silica's is 9.9 eV against a measured 8.9 (Afanas'ev and Stesmans, 2000), and MgO's barriers on GaN are 2.3 eV for holes and 0.1 for electrons, against a measured 1.2 and 2.8 (Supardan and colleagues, 2019)."], "quench_ps": 13.8, "partly_crystallised": false, "strongest_bragg_peak_of_the_cations": 0.289, "barriers_ev": {"electrons": -2.083, "holes": 2.284}, "r2scan_gap_at_one_k_point_ev": 0.033, "largest_force_left_ev_angstrom": 0.687, "structure_from_learned_potential": {"lattice_angstrom": [[9.228, 5.328, 0.0], [-9.228, 5.328, 0.0], [0.0, 0.0, 43.028]], "sites_fractional": [["Si", 0.9987, 0.5015, 0.6384], ["Si", 0.1676, 0.8313, 0.6394], ["Si", 0.0029, 0.0009, 0.6369], ["Si", 0.168, 0.3336, 0.6368], ["Si", 0.3337, 0.6639, 0.6355], ["Si", 0.3362, 0.1696, 0.6377], ["Si", 0.503, 0.5007, 0.6367], ["Si", 0.6696, 0.8345, 0.6362], ["Si", 0.5017, 0.9988, 0.6371], ["Si", 0.6677, 0.3305, 0.6381], ["Si", 0.8335, 0.6668, 0.6374], ["Si", 0.8364, 0.1654, 0.6358], ["C", 0.1665, 0.6664, 0.6225], ["C", 0.334, 0.9998, 0.6235], ["C", 0.1693, 0.1672, 0.6219], ["C", 0.3355, 0.4985, 0.6214], ["C", 0.5007, 0.8334, 0.6217], ["C", 0.5031, 0.3334, 0.6224], ["C", 0.6681, 0.6666, 0.6216], ["C", 0.8371, 0.0004, 0.621], ["C", 0.6678, 0.1654, 0.6221], ["C", 0.8318, 0.4986, 0.6225], ["C", 0.0026, 0.833, 0.6228], ["C", 0.0017, 0.3358, 0.6225], ["Si", 0.166, 0.6667, 0.579], ["Si", 0.3329, 0.9996, 0.5793], ["Si", 0.1671, 0.1667, 0.5786], ["Si", 0.3336, 0.4995, 0.5783], ["Si", 0.5001, 0.8336, 0.5784], ["Si", 0.5006, 0.3334, 0.5788], ["Si", 0.667, 0.6665, 0.5785], ["Si", 0.8342, 1.0, 0.5782], ["Si", 0.6666, 0.1665, 0.5786], ["Si", 0.8328, 0.4996, 0.579], ["Si", 0.0006, 0.8332, 0.5791], ["Si", 0.0004, 0.3342, 0.5788], ["C", 0.1667, 0.5, 0.5639], ["C", 0.3333, 0.8333, 0.5639], ["C", 0.1667, 1.0, 0.5639], ["C", 0.3333, 0.3333, 0.5639], ["C", 0.5, 0.6667, 0.5639], ["C", 0.5, 0.1667, 0.5639], ["C", 0.6667, 0.5, 0.5639], ["C", 0.8333, 0.8333, 0.5639], ["C", 0.6667, 1.0, 0.5639], ["C", 0.8333, 0.3333, 0.5639], ["C", 0.0, 0.6667, 0.5639], ["C", 0.0, 0.1667, 0.5639], ["Si", 0.1667, 0.5, 0.5199], ["Si", 0.3333, 0.8333, 0.5199], ["Si", 0.1667, 1.0, 0.5199], ["Si", 0.3333, 0.3333, 0.5199], ["Si", 0.5, 0.6667, 0.5199], ["Si", 0.5, 0.1667, 0.5199], ["Si", 0.6667, 0.5, 0.5199], ["Si", 0.8333, 0.8333, 0.5199], ["Si", 0.6667, 1.0, 0.5199], ["Si", 0.8333, 0.3333, 0.5199], ["Si", 0.0, 0.6667, 0.5199], ["Si", 0.0, 0.1667, 0.5199], ["C", 0.1667, 0.6667, 0.5052], ["C", 0.3333, 0.0, 0.5052], ["C", 0.1667, 0.1667, 0.5052], ["C", 0.3333, 0.5, 0.5052], ["C", 0.5, 0.8333, 0.5052], ["C", 0.5, 0.3333, 0.5052], ["C", 0.6667, 0.6667, 0.5052], ["C", 0.8333, 0.0, 0.5052], ["C", 0.6667, 0.1667, 0.5052], ["C", 0.8333, 0.5, 0.5052], ["C", 0.0, 0.8333, 0.5052], ["C", 0.0, 0.3333, 0.5052], ["Si", 0.1667, 0.6667, 0.4613], ["Si", 0.3333, 0.0, 0.4613], ["Si", 0.1667, 0.1667, 0.4613], ["Si", 0.3333, 0.5, 0.4613], ["Si", 0.5, 0.8333, 0.4613], ["Si", 0.5, 0.3333, 0.4613], ["Si", 0.6667, 0.6667, 0.4613], ["Si", 0.8333, 0.0, 0.4613], ["Si", 0.6667, 0.1667, 0.4613], ["Si", 0.8333, 0.5, 0.4613], ["Si", 0.0, 0.8333, 0.4613], ["Si", 0.0, 0.3333, 0.4613], ["C", 1.0, 0.5, 0.4468], ["C", 0.1667, 0.8333, 0.4468], ["C", 0.0, 0.0, 0.4468], ["C", 0.1667, 0.3333, 0.4468], ["C", 0.3333, 0.6667, 0.4468], ["C", 0.3333, 0.1667, 0.4468], ["C", 0.5, 0.5, 0.4468], ["C", 0.6667, 0.8333, 0.4468], ["C", 0.5, 1.0, 0.4468], ["C", 0.6667, 0.3333, 0.4468], ["C", 0.8333, 0.6667, 0.4468], ["C", 0.8333, 0.1667, 0.4468], ["Si", 1.0, 0.5, 0.4028], ["Si", 0.1667, 0.8333, 0.4028], ["Si", 0.0, 0.0, 0.4028], ["Si", 0.1667, 0.3333, 0.4028], ["Si", 0.3333, 0.6667, 0.4028], ["Si", 0.3333, 0.1667, 0.4028], ["Si", 0.5, 0.5, 0.4028], ["Si", 0.6667, 0.8333, 0.4028], ["Si", 0.5, 1.0, 0.4028], ["Si", 0.6667, 0.3333, 0.4028], ["Si", 0.8333, 0.6667, 0.4028], ["Si", 0.8333, 0.1667, 0.4028], ["C", 0.1667, 0.6667, 0.3882], ["C", 0.3333, 0.0, 0.3882], ["C", 0.1667, 0.1667, 0.3882], ["C", 0.3333, 0.5, 0.3882], ["C", 0.5, 0.8333, 0.3882], ["C", 0.5, 0.3333, 0.3882], ["C", 0.6667, 0.6667, 0.3882], ["C", 0.8333, 0.0, 0.3882], ["C", 0.6667, 0.1667, 0.3882], ["C", 0.8333, 0.5, 0.3882], ["C", 0.0, 0.8333, 0.3882], ["C", 0.0, 0.3333, 0.3882], ["H", 0.1667, 0.6667, 0.3633], ["H", 0.3333, 0.0, 0.3633], ["H", 0.1667, 0.1667, 0.3633], ["H", 0.3333, 0.5, 0.3633], ["H", 0.5, 0.8333, 0.3633], ["H", 0.5, 0.3333, 0.3633], ["H", 0.6667, 0.6667, 0.3633], ["H", 0.8333, 0.0, 0.3633], ["H", 0.6667, 0.1667, 0.3633], ["H", 0.8333, 0.5, 0.3633], ["H", 0.0, 0.8333, 0.3633], ["H", 0.0, 0.3333, 0.3633], ["Si", 0.9973, 0.5043, 0.0005], ["Si", 0.1655, 0.8368, 0.9981], ["Si", 0.0005, 0.0053, 0.9989], ["Si", 0.1626, 0.3392, 0.0004], ["Si", 0.3303, 0.6733, 0.0022], ["Si", 0.3301, 0.1741, 0.9978], ["Si", 0.494, 0.5052, 0.999], ["Si", 0.667, 0.837, 0.9995], ["Si", 0.5008, 0.0038, 0.9982], ["Si", 0.6656, 0.3398, 0.9988], ["Si", 0.8387, 0.6719, 0.9988], ["Si", 0.8316, 0.1695, 0.0003], ["C", 0.1628, 0.6711, 0.0154], ["C", 0.333, 0.0049, 0.0123], ["C", 0.1648, 0.1725, 0.0145], ["C", 0.3298, 0.504, 0.0151], ["C", 0.5007, 0.8381, 0.015], ["C", 0.4971, 0.3384, 0.0138], ["C", 0.6671, 0.6689, 0.0132], ["C", 0.8332, 0.0033, 0.0147], ["C", 0.6652, 0.1708, 0.0142], ["C", 0.8328, 0.5044, 0.0151], ["C", 0.0012, 0.8389, 0.0141], ["C", 0.9968, 0.337, 0.0149], ["Si", 0.1655, 0.6677, 0.0586], ["Si", 0.3333, 0.001, 0.0572], ["Si", 0.1665, 0.1676, 0.0581], ["Si", 0.3329, 0.5002, 0.0586], ["Si", 0.5006, 0.8347, 0.0584], ["Si", 0.4994, 0.3341, 0.0576], ["Si", 0.667, 0.6667, 0.0577], ["Si", 0.8334, 0.0004, 0.0582], ["Si", 0.6661, 0.1672, 0.0579], ["Si", 0.8332, 0.5008, 0.0583], ["Si", 0.0003, 0.8342, 0.0578], ["Si", 0.9993, 0.3338, 0.0586], ["C", 0.1667, 0.5, 0.073], ["C", 0.3333, 0.8333, 0.073], ["C", 0.1667, 1.0, 0.073], ["C", 0.3333, 0.3333, 0.073], ["C", 0.5, 0.6667, 0.073], ["C", 0.5, 0.1667, 0.073], ["C", 0.6667, 0.5, 0.073], ["C", 0.8333, 0.8333, 0.073], ["C", 0.6667, 1.0, 0.073], ["C", 0.8333, 0.3333, 0.073], ["C", 0.0, 0.6667, 0.073], ["C", 0.0, 0.1667, 0.073], ["Si", 0.1667, 0.5, 0.117], ["Si", 0.3333, 0.8333, 0.117], ["Si", 0.1667, 1.0, 0.117], ["Si", 0.3333, 0.3333, 0.117], ["Si", 0.5, 0.6667, 0.117], ["Si", 0.5, 0.1667, 0.117], ["Si", 0.6667, 0.5, 0.117], ["Si", 0.8333, 0.8333, 0.117], ["Si", 0.6667, 1.0, 0.117], ["Si", 0.8333, 0.3333, 0.117], ["Si", 0.0, 0.6667, 0.117], ["Si", 0.0, 0.1667, 0.117], ["C", 0.1667, 0.6667, 0.1317], ["C", 0.3333, 0.0, 0.1317], ["C", 0.1667, 0.1667, 0.1317], ["C", 0.3333, 0.5, 0.1317], ["C", 0.5, 0.8333, 0.1317], ["C", 0.5, 0.3333, 0.1317], ["C", 0.6667, 0.6667, 0.1317], ["C", 0.8333, 0.0, 0.1317], ["C", 0.6667, 0.1667, 0.1317], ["C", 0.8333, 0.5, 0.1317], ["C", 0.0, 0.8333, 0.1317], ["C", 0.0, 0.3333, 0.1317], ["Si", 0.1667, 0.6667, 0.1756], ["Si", 0.3333, 0.0, 0.1756], ["Si", 0.1667, 0.1667, 0.1756], ["Si", 0.3333, 0.5, 0.1756], ["Si", 0.5, 0.8333, 0.1756], ["Si", 0.5, 0.3333, 0.1756], ["Si", 0.6667, 0.6667, 0.1756], ["Si", 0.8333, 0.0, 0.1756], ["Si", 0.6667, 0.1667, 0.1756], ["Si", 0.8333, 0.5, 0.1756], ["Si", 0.0, 0.8333, 0.1756], ["Si", 0.0, 0.3333, 0.1756], ["C", 1.0, 0.5, 0.1901], ["C", 0.1667, 0.8333, 0.1901], ["C", 0.0, 0.0, 0.1901], ["C", 0.1667, 0.3333, 0.1901], ["C", 0.3333, 0.6667, 0.1901], ["C", 0.3333, 0.1667, 0.1901], ["C", 0.5, 0.5, 0.1901], ["C", 0.6667, 0.8333, 0.1901], ["C", 0.5, 1.0, 0.1901], ["C", 0.6667, 0.3333, 0.1901], ["C", 0.8333, 0.6667, 0.1901], ["C", 0.8333, 0.1667, 0.1901], ["Si", 1.0, 0.5, 0.2341], ["Si", 0.1667, 0.8333, 0.2341], ["Si", 0.0, 0.0, 0.2341], ["Si", 0.1667, 0.3333, 0.2341], ["Si", 0.3333, 0.6667, 0.2341], ["Si", 0.3333, 0.1667, 0.2341], ["Si", 0.5, 0.5, 0.2341], ["Si", 0.6667, 0.8333, 0.2341], ["Si", 0.5, 1.0, 0.2341], ["Si", 0.6667, 0.3333, 0.2341], ["Si", 0.8333, 0.6667, 0.2341], ["Si", 0.8333, 0.1667, 0.2341], ["C", 0.1667, 0.6667, 0.2487], ["C", 0.3333, 0.0, 0.2487], ["C", 0.1667, 0.1667, 0.2487], ["C", 0.3333, 0.5, 0.2487], ["C", 0.5, 0.8333, 0.2487], ["C", 0.5, 0.3333, 0.2487], ["C", 0.6667, 0.6667, 0.2487], ["C", 0.8333, 0.0, 0.2487], ["C", 0.6667, 0.1667, 0.2487], ["C", 0.8333, 0.5, 0.2487], ["C", 0.0, 0.8333, 0.2487], ["C", 0.0, 0.3333, 0.2487], ["H", 0.1667, 0.6667, 0.2736], ["H", 0.3333, 0.0, 0.2736], ["H", 0.1667, 0.1667, 0.2736], ["H", 0.3333, 0.5, 0.2736], ["H", 0.5, 0.8333, 0.2736], ["H", 0.5, 0.3333, 0.2736], ["H", 0.6667, 0.6667, 0.2736], ["H", 0.8333, 0.0, 0.2736], ["H", 0.6667, 0.1667, 0.2736], ["H", 0.8333, 0.5, 0.2736], ["H", 0.0, 0.8333, 0.2736], ["H", 0.0, 0.3333, 0.2736], ["Sn", 0.8033, 0.5855, 0.8659], ["O", 0.8375, 0.1598, 0.6732], ["O", 0.3348, 0.2339, 0.8374], ["Sn", 0.0165, 0.2926, 0.7534], ["Sn", 0.88, 0.87, 0.8131], ["O", 0.1128, 0.539, 0.8094], ["Sn", 0.3209, 0.5583, 0.9332], ["O", 0.3647, 0.7291, 0.7301], ["O", 0.833, 0.1687, 0.9621], ["Sn", 0.3786, 0.3493, 0.8766], ["O", 0.6392, 0.3863, 0.851], ["O", 0.4321, 0.7932, 0.8499], ["O", 0.6591, 0.3131, 0.6763], ["O", 0.2382, 0.0628, 0.7294], ["O", 0.1415, 0.5618, 0.909], ["O", 0.5898, 0.6762, 0.727], ["O", 0.3919, 0.6671, 0.7874], ["Sn", 0.1963, 0.9811, 0.865], ["O", 0.9645, 0.8088, 0.7267], ["Sn", 0.9508, 0.627, 0.7068], ["O", 0.6693, 0.3564, 0.962], ["O", 0.4859, 0.1421, 0.797], ["O", 0.9657, 0.7429, 0.7884], ["O", 0.7577, 0.6546, 0.8259], ["Lu", 0.5407, 0.3676, 0.7136], ["O", 0.3372, 0.3747, 0.7229], ["O", 0.2276, 0.1368, 0.8946], ["O", 0.0012, 0.968, 0.854], ["O", 0.7062, 0.6654, 0.8916], ["Sn", 0.4726, 0.9771, 0.8286], ["Sn", 0.6002, 0.218, 0.8816], ["O", 0.985, 0.167, 0.9105], ["O", 0.4818, 0.5186, 0.9608], ["O", 0.4679, 0.7194, 0.9096], ["O", 0.756, 0.5183, 0.7311], ["O", 0.6768, 0.8393, 0.6728], ["O", 0.2716, 0.3799, 0.9103], ["Sn", 0.2132, 0.6537, 0.7698], ["Sn", 0.667, 0.9963, 0.9366], ["O", 0.7456, 0.7914, 0.7742], ["Sn", 0.4001, 0.5762, 0.7051], ["O", 0.008, 0.0136, 0.9613], ["Sn", 0.5163, 0.3309, 0.8121], ["Sn", 0.6881, 0.1418, 0.7019], ["O", 0.0512, 0.5773, 0.7396], ["O", 0.992, 0.1145, 0.728], ["O", 0.5055, 0.0031, 0.6754], ["Sn", 0.9082, 0.371, 0.8225], ["O", 0.1544, 0.3479, 0.9617], ["Sn", 0.8859, 0.0747, 0.8694], ["Lu", 0.337, 0.9297, 0.7135], ["O", 0.6694, 0.1483, 0.8443], ["Sn", 0.1731, 0.1788, 0.7026], ["O", 0.1712, 0.3328, 0.6742], ["Sn", 0.6698, 0.177, 0.7716], ["Lu", 0.8164, 0.8861, 0.7104], ["Sn", 0.5587, 0.7984, 0.7606], ["O", 0.1716, 0.8255, 0.6774], ["Lu", 0.9417, 0.3402, 0.9246], ["O", 0.1624, 0.8316, 0.96], ["O", 0.5715, 0.9666, 0.7876], ["O", 0.9872, 0.5061, 0.6757], ["O", 0.8515, 0.5204, 0.9087], ["O", 0.6727, 0.8426, 0.9618], ["O", 0.1014, 0.7857, 0.8881], ["O", 0.8541, 0.6718, 0.9607], ["O", 0.8348, 0.6708, 0.6748], ["O", 0.5395, 0.1546, 0.7308], ["Sn", 0.1025, 0.9202, 0.7616], ["O", 0.3188, 0.1872, 0.9605], ["O", 0.6743, 0.9727, 0.7298], ["O", 0.3308, 0.6562, 0.6726], ["O", 0.4504, 0.5351, 0.8543], ["O", 0.5262, 0.3361, 0.9039], ["O", 0.5055, 0.4987, 0.6746], ["O", 0.7552, 0.3915, 0.7936], ["O", 0.9956, 0.5025, 0.9622], ["Sn", 0.7644, 0.5934, 0.775], ["O", 0.2541, 0.8607, 0.7615], ["O", 0.4131, 0.0455, 0.8706], ["O", 0.2383, 0.8708, 0.831], ["O", 0.0099, 0.0091, 0.6745], ["O", 0.5108, 0.0023, 0.9603], ["O", 0.8198, 0.2699, 0.7358], ["O", 0.8644, 0.2108, 0.7916], ["O", 0.3402, 0.1804, 0.6757], ["Lu", 0.6602, 0.5171, 0.9353], ["O", 0.5478, 0.4486, 0.775], ["O", 0.0482, 0.0287, 0.7901], ["Sn", 0.0391, 0.6743, 0.9311], ["Sn", 0.1547, 0.1766, 0.9353], ["O", 0.9633, 0.2824, 0.8577], ["O", 0.743, 0.9086, 0.8391], ["O", 0.9487, 0.5395, 0.8503], ["Lu", 0.1886, 0.6657, 0.8566], ["Sn", 0.577, 0.7423, 0.8705], ["O", 0.3181, 0.6816, 0.9652], ["O", 0.7209, 0.1892, 0.9114], ["O", 0.7101, 0.9412, 0.8953]]}, "structure_after_r2scan": {"lattice_angstrom": [[9.228, 5.328, 0.0], [-9.228, 5.328, 0.0], [0.0, 0.0, 43.028]], "sites_fractional": [["Si", 0.9963, 0.4977, 0.6378], ["Si", 0.164, 0.8275, 0.6387], ["Si", 0.0004, 0.9986, 0.6372], ["Si", 0.1668, 0.3322, 0.6371], ["Si", 0.3317, 0.6628, 0.6357], ["Si", 0.3335, 0.1657, 0.6376], ["Si", 0.5002, 0.4979, 0.6364], ["Si", 0.6659, 0.831, 0.6367], ["Si", 0.4982, 0.9949, 0.6356], ["Si", 0.6646, 0.3328, 0.6367], ["Si", 0.831, 0.6658, 0.6371], ["Si", 0.8347, 0.1623, 0.6356], ["C", 0.164, 0.6634, 0.6226], ["C", 0.3311, 0.9967, 0.6235], ["C", 0.1669, 0.1652, 0.6226], ["C", 0.3331, 0.4972, 0.6219], ["C", 0.4989, 0.8306, 0.6217], ["C", 0.4992, 0.3309, 0.6223], ["C", 0.6654, 0.6644, 0.6219], ["C", 0.8341, 0.997, 0.6217], ["C", 0.6663, 0.1653, 0.6227], ["C", 0.8309, 0.4983, 0.6225], ["C", 0.0, 0.8314, 0.6231], ["C", 0.9996, 0.3325, 0.6228], ["Si", 0.1659, 0.6662, 0.5787], ["Si", 0.3322, 0.9991, 0.5789], ["Si", 0.1668, 0.1664, 0.5787], ["Si", 0.3333, 0.4994, 0.5783], ["Si", 0.5, 0.8328, 0.5782], ["Si", 0.4998, 0.333, 0.5785], ["Si", 0.6666, 0.6662, 0.5785], ["Si", 0.8338, 0.9993, 0.5783], ["Si", 0.6666, 0.1665, 0.5785], ["Si", 0.8328, 0.4998, 0.5787], ["Si", 0.0003, 0.8332, 0.5789], ["Si", 0.0004, 0.3337, 0.5787], ["C", 0.1667, 0.5, 0.5639], ["C", 0.3333, 0.8333, 0.5639], ["C", 0.1667, 1.0, 0.5639], ["C", 0.3333, 0.3333, 0.5639], ["C", 0.5, 0.6667, 0.5639], ["C", 0.5, 0.1667, 0.5639], ["C", 0.6667, 0.5, 0.5639], ["C", 0.8333, 0.8333, 0.5639], ["C", 0.6667, 1.0, 0.5639], ["C", 0.8333, 0.3333, 0.5639], ["C", 0.0, 0.6667, 0.5639], ["C", 0.0, 0.1667, 0.5639], ["Si", 0.1667, 0.5, 0.5199], ["Si", 0.3333, 0.8333, 0.5199], ["Si", 0.1667, 1.0, 0.5199], ["Si", 0.3333, 0.3333, 0.5199], ["Si", 0.5, 0.6667, 0.5199], ["Si", 0.5, 0.1667, 0.5199], ["Si", 0.6667, 0.5, 0.5199], ["Si", 0.8333, 0.8333, 0.5199], ["Si", 0.6667, 1.0, 0.5199], ["Si", 0.8333, 0.3333, 0.5199], ["Si", 0.0, 0.6667, 0.5199], ["Si", 0.0, 0.1667, 0.5199], ["C", 0.1667, 0.6667, 0.5052], ["C", 0.3333, 0.0, 0.5052], ["C", 0.1667, 0.1667, 0.5052], ["C", 0.3333, 0.5, 0.5052], ["C", 0.5, 0.8333, 0.5052], ["C", 0.5, 0.3333, 0.5052], ["C", 0.6667, 0.6667, 0.5052], ["C", 0.8333, 0.0, 0.5052], ["C", 0.6667, 0.1667, 0.5052], ["C", 0.8333, 0.5, 0.5052], ["C", 0.0, 0.8333, 0.5052], ["C", 0.0, 0.3333, 0.5052], ["Si", 0.1667, 0.6667, 0.4613], ["Si", 0.3333, 0.0, 0.4613], ["Si", 0.1667, 0.1667, 0.4613], ["Si", 0.3333, 0.5, 0.4613], ["Si", 0.5, 0.8333, 0.4613], ["Si", 0.5, 0.3333, 0.4613], ["Si", 0.6667, 0.6667, 0.4613], ["Si", 0.8333, 0.0, 0.4613], ["Si", 0.6667, 0.1667, 0.4613], ["Si", 0.8333, 0.5, 0.4613], ["Si", 0.0, 0.8333, 0.4613], ["Si", 0.0, 0.3333, 0.4613], ["C", 1.0, 0.5, 0.4468], ["C", 0.1667, 0.8333, 0.4468], ["C", 0.0, 0.0, 0.4468], ["C", 0.1667, 0.3333, 0.4468], ["C", 0.3333, 0.6667, 0.4468], ["C", 0.3333, 0.1667, 0.4468], ["C", 0.5, 0.5, 0.4468], ["C", 0.6667, 0.8333, 0.4468], ["C", 0.5, 1.0, 0.4468], ["C", 0.6667, 0.3333, 0.4468], ["C", 0.8333, 0.6667, 0.4468], ["C", 0.8333, 0.1667, 0.4468], ["Si", 1.0, 0.5, 0.4028], ["Si", 0.1667, 0.8333, 0.4028], ["Si", 0.0, 0.0, 0.4028], ["Si", 0.1667, 0.3333, 0.4028], ["Si", 0.3333, 0.6667, 0.4028], ["Si", 0.3333, 0.1667, 0.4028], ["Si", 0.5, 0.5, 0.4028], ["Si", 0.6667, 0.8333, 0.4028], ["Si", 0.5, 1.0, 0.4028], ["Si", 0.6667, 0.3333, 0.4028], ["Si", 0.8333, 0.6667, 0.4028], ["Si", 0.8333, 0.1667, 0.4028], ["C", 0.1667, 0.6667, 0.3882], ["C", 0.3333, 0.0, 0.3882], ["C", 0.1667, 0.1667, 0.3882], ["C", 0.3333, 0.5, 0.3882], ["C", 0.5, 0.8333, 0.3882], ["C", 0.5, 0.3333, 0.3882], ["C", 0.6667, 0.6667, 0.3882], ["C", 0.8333, 0.0, 0.3882], ["C", 0.6667, 0.1667, 0.3882], ["C", 0.8333, 0.5, 0.3882], ["C", 0.0, 0.8333, 0.3882], ["C", 0.0, 0.3333, 0.3882], ["H", 0.1667, 0.6667, 0.3633], ["H", 0.3333, 0.0, 0.3633], ["H", 0.1667, 0.1667, 0.3633], ["H", 0.3333, 0.5, 0.3633], ["H", 0.5, 0.8333, 0.3633], ["H", 0.5, 0.3333, 0.3633], ["H", 0.6667, 0.6667, 0.3633], ["H", 0.8333, 0.0, 0.3633], ["H", 0.6667, 0.1667, 0.3633], ["H", 0.8333, 0.5, 0.3633], ["H", 0.0, 0.8333, 0.3633], ["H", 0.0, 0.3333, 0.3633], ["Si", 0.9998, 0.5022, 0.0012], ["Si", 0.1671, 0.8342, 0.9981], ["Si", 0.0031, 0.0035, 0.9988], ["Si", 0.1654, 0.3367, 0.0004], ["Si", 0.3324, 0.6704, 0.0017], ["Si", 0.3331, 0.1712, 0.9982], ["Si", 0.4971, 0.5026, 0.9997], ["Si", 0.6694, 0.8346, 0.0002], ["Si", 0.5039, 0.0013, 0.9979], ["Si", 0.6685, 0.3369, 0.9993], ["Si", 0.8398, 0.6697, 0.999], ["Si", 0.834, 0.167, 0.0009], ["C", 0.1651, 0.6692, 0.0154], ["C", 0.3348, 0.0019, 0.0121], ["C", 0.1667, 0.17, 0.0145], ["C", 0.3315, 0.5015, 0.0151], ["C", 0.5014, 0.8349, 0.0149], ["C", 0.4989, 0.3352, 0.0141], ["C", 0.6682, 0.6664, 0.0138], ["C", 0.8351, 0.0007, 0.015], ["C", 0.6666, 0.1676, 0.0143], ["C", 0.8342, 0.5016, 0.0154], ["C", 0.0025, 0.8366, 0.014], ["C", 0.9991, 0.3344, 0.0149], ["Si", 0.1663, 0.6678, 0.0586], ["Si", 0.334, 0.0006, 0.0572], ["Si", 0.1671, 0.1675, 0.0581], ["Si", 0.3333, 0.5001, 0.0586], ["Si", 0.5008, 0.8344, 0.0583], ["Si", 0.5, 0.3338, 0.0578], ["Si", 0.6676, 0.6667, 0.0579], ["Si", 0.8342, 0.0003, 0.0584], ["Si", 0.6666, 0.167, 0.058], ["Si", 0.8337, 0.5008, 0.0585], ["Si", 0.0008, 0.8341, 0.0578], ["Si", 1.0, 0.3336, 0.0586], ["C", 0.1667, 0.5, 0.073], ["C", 0.3333, 0.8333, 0.073], ["C", 0.1667, 1.0, 0.073], ["C", 0.3333, 0.3333, 0.073], ["C", 0.5, 0.6667, 0.073], ["C", 0.5, 0.1667, 0.073], ["C", 0.6667, 0.5, 0.073], ["C", 0.8333, 0.8333, 0.073], ["C", 0.6667, 1.0, 0.073], ["C", 0.8333, 0.3333, 0.073], ["C", 0.0, 0.6667, 0.073], ["C", 0.0, 0.1667, 0.073], ["Si", 0.1667, 0.5, 0.117], ["Si", 0.3333, 0.8333, 0.117], ["Si", 0.1667, 1.0, 0.117], ["Si", 0.3333, 0.3333, 0.117], ["Si", 0.5, 0.6667, 0.117], ["Si", 0.5, 0.1667, 0.117], ["Si", 0.6667, 0.5, 0.117], ["Si", 0.8333, 0.8333, 0.117], ["Si", 0.6667, 1.0, 0.117], ["Si", 0.8333, 0.3333, 0.117], ["Si", 0.0, 0.6667, 0.117], ["Si", 0.0, 0.1667, 0.117], ["C", 0.1667, 0.6667, 0.1317], ["C", 0.3333, 0.0, 0.1317], ["C", 0.1667, 0.1667, 0.1317], ["C", 0.3333, 0.5, 0.1317], ["C", 0.5, 0.8333, 0.1317], ["C", 0.5, 0.3333, 0.1317], ["C", 0.6667, 0.6667, 0.1317], ["C", 0.8333, 0.0, 0.1317], ["C", 0.6667, 0.1667, 0.1317], ["C", 0.8333, 0.5, 0.1317], ["C", 0.0, 0.8333, 0.1317], ["C", 0.0, 0.3333, 0.1317], ["Si", 0.1667, 0.6667, 0.1756], ["Si", 0.3333, 0.0, 0.1756], ["Si", 0.1667, 0.1667, 0.1756], ["Si", 0.3333, 0.5, 0.1756], ["Si", 0.5, 0.8333, 0.1756], ["Si", 0.5, 0.3333, 0.1756], ["Si", 0.6667, 0.6667, 0.1756], ["Si", 0.8333, 0.0, 0.1756], ["Si", 0.6667, 0.1667, 0.1756], ["Si", 0.8333, 0.5, 0.1756], ["Si", 0.0, 0.8333, 0.1756], ["Si", 0.0, 0.3333, 0.1756], ["C", 1.0, 0.5, 0.1901], ["C", 0.1667, 0.8333, 0.1901], ["C", 0.0, 0.0, 0.1901], ["C", 0.1667, 0.3333, 0.1901], ["C", 0.3333, 0.6667, 0.1901], ["C", 0.3333, 0.1667, 0.1901], ["C", 0.5, 0.5, 0.1901], ["C", 0.6667, 0.8333, 0.1901], ["C", 0.5, 1.0, 0.1901], ["C", 0.6667, 0.3333, 0.1901], ["C", 0.8333, 0.6667, 0.1901], ["C", 0.8333, 0.1667, 0.1901], ["Si", 1.0, 0.5, 0.2341], ["Si", 0.1667, 0.8333, 0.2341], ["Si", 0.0, 0.0, 0.2341], ["Si", 0.1667, 0.3333, 0.2341], ["Si", 0.3333, 0.6667, 0.2341], ["Si", 0.3333, 0.1667, 0.2341], ["Si", 0.5, 0.5, 0.2341], ["Si", 0.6667, 0.8333, 0.2341], ["Si", 0.5, 1.0, 0.2341], ["Si", 0.6667, 0.3333, 0.2341], ["Si", 0.8333, 0.6667, 0.2341], ["Si", 0.8333, 0.1667, 0.2341], ["C", 0.1667, 0.6667, 0.2487], ["C", 0.3333, 0.0, 0.2487], ["C", 0.1667, 0.1667, 0.2487], ["C", 0.3333, 0.5, 0.2487], ["C", 0.5, 0.8333, 0.2487], ["C", 0.5, 0.3333, 0.2487], ["C", 0.6667, 0.6667, 0.2487], ["C", 0.8333, 0.0, 0.2487], ["C", 0.6667, 0.1667, 0.2487], ["C", 0.8333, 0.5, 0.2487], ["C", 0.0, 0.8333, 0.2487], ["C", 0.0, 0.3333, 0.2487], ["H", 0.1667, 0.6667, 0.2736], ["H", 0.3333, 0.0, 0.2736], ["H", 0.1667, 0.1667, 0.2736], ["H", 0.3333, 0.5, 0.2736], ["H", 0.5, 0.8333, 0.2736], ["H", 0.5, 0.3333, 0.2736], ["H", 0.6667, 0.6667, 0.2736], ["H", 0.8333, 0.0, 0.2736], ["H", 0.6667, 0.1667, 0.2736], ["H", 0.8333, 0.5, 0.2736], ["H", 0.0, 0.8333, 0.2736], ["H", 0.0, 0.3333, 0.2736], ["Sn", 0.8234, 0.5674, 0.8671], ["O", 0.8306, 0.1528, 0.6737], ["O", 0.3644, 0.2064, 0.8376], ["Sn", 0.0001, 0.3045, 0.7456], ["Sn", 0.8885, 0.8486, 0.8146], ["O", 0.1071, 0.5193, 0.8089], ["Sn", 0.3303, 0.5439, 0.9339], ["O", 0.3709, 0.7102, 0.7321], ["O", 0.8379, 0.1629, 0.9627], ["Sn", 0.3909, 0.3316, 0.8753], ["O", 0.6461, 0.3737, 0.853], ["O", 0.4421, 0.7727, 0.8525], ["O", 0.6554, 0.3251, 0.6759], ["O", 0.2358, 0.0523, 0.73], ["O", 0.1541, 0.5498, 0.9098], ["O", 0.5857, 0.6421, 0.7269], ["O", 0.3848, 0.6295, 0.7892], ["Sn", 0.2132, 0.9658, 0.8646], ["O", 0.965, 0.7988, 0.7271], ["Sn", 0.9538, 0.6244, 0.7045], ["O", 0.6725, 0.3488, 0.9625], ["O", 0.5082, 0.1095, 0.7951], ["O", 0.9818, 0.7286, 0.7888], ["O", 0.7805, 0.6375, 0.8279], ["Lu", 0.5498, 0.3916, 0.7173], ["O", 0.3309, 0.3705, 0.7245], ["O", 0.2354, 0.1192, 0.8942], ["O", 0.0143, 0.9456, 0.8549], ["O", 0.7212, 0.6498, 0.8913], ["Sn", 0.4892, 0.9569, 0.8308], ["Sn", 0.6068, 0.2056, 0.8826], ["O", 0.9974, 0.164, 0.9096], ["O", 0.4866, 0.5099, 0.9615], ["O", 0.4874, 0.7019, 0.9118], ["O", 0.7762, 0.5103, 0.7322], ["O", 0.6685, 0.8297, 0.6738], ["O", 0.2881, 0.3673, 0.9101], ["Sn", 0.218, 0.6349, 0.7705], ["Sn", 0.6749, 0.9897, 0.9369], ["O", 0.7442, 0.7548, 0.7773], ["Sn", 0.394, 0.5657, 0.7033], ["O", 0.0134, 0.0126, 0.9612], ["Sn", 0.5478, 0.3016, 0.8106], ["Sn", 0.6773, 0.164, 0.6952], ["O", 0.0551, 0.5261, 0.7393], ["O", 0.0037, 0.1298, 0.7285], ["O", 0.5021, 0.9976, 0.6744], ["Sn", 0.9046, 0.3357, 0.8221], ["O", 0.1601, 0.343, 0.9612], ["Sn", 0.9009, 0.0538, 0.8702], ["Lu", 0.3336, 0.9196, 0.7116], ["O", 0.6839, 0.1434, 0.8445], ["Sn", 0.1787, 0.1757, 0.7024], ["O", 0.1735, 0.3325, 0.6751], ["Sn", 0.6606, 0.0994, 0.7649], ["Lu", 0.8151, 0.8775, 0.7092], ["Sn", 0.5577, 0.7536, 0.7632], ["O", 0.1614, 0.8143, 0.6774], ["Lu", 0.95, 0.3334, 0.9267], ["O", 0.1644, 0.8264, 0.9599], ["O", 0.5817, 0.9209, 0.7927], ["O", 0.9817, 0.4938, 0.6758], ["O", 0.8642, 0.5119, 0.9111], ["O", 0.6776, 0.8385, 0.9627], ["O", 0.1097, 0.7656, 0.8871], ["O", 0.8526, 0.6656, 0.9613], ["O", 0.8302, 0.6674, 0.6752], ["O", 0.5303, 0.1245, 0.7297], ["Sn", 0.1051, 0.9083, 0.7617], ["O", 0.3235, 0.1801, 0.9607], ["O", 0.6784, 0.9477, 0.7369], ["O", 0.3309, 0.661, 0.6733], ["O", 0.4562, 0.5191, 0.8554], ["O", 0.5307, 0.3188, 0.9053], ["O", 0.4991, 0.491, 0.6747], ["O", 0.7697, 0.3895, 0.7975], ["O", 0.002, 0.4986, 0.963], ["Sn", 0.7801, 0.5738, 0.777], ["O", 0.2435, 0.8318, 0.7585], ["O", 0.428, 0.0204, 0.8734], ["O", 0.255, 0.853, 0.8314], ["O", 0.006, 0.005, 0.6757], ["O", 0.5172, 0.997, 0.96], ["O", 0.8003, 0.2518, 0.7322], ["O", 0.8697, 0.2029, 0.7849], ["O", 0.3364, 0.1692, 0.676], ["Lu", 0.6658, 0.5096, 0.9354], ["O", 0.5602, 0.4239, 0.7747], ["O", 0.0466, 0.0105, 0.7908], ["Sn", 0.0556, 0.6655, 0.931], ["Sn", 0.1645, 0.1696, 0.9345], ["O", 0.9869, 0.2393, 0.8481], ["O", 0.7528, 0.8857, 0.8411], ["O", 0.9521, 0.4878, 0.8557], ["Lu", 0.1951, 0.64, 0.8557], ["Sn", 0.5891, 0.7234, 0.872], ["O", 0.3194, 0.6708, 0.9645], ["O", 0.7332, 0.1808, 0.9111], ["O", 0.723, 0.9303, 0.8966]]}, "definitions": "The barrier for holes is the channel's valence edge less the insulator's, and that for electrons is the insulator's conduction edge less the channel's. By our own rule, the glass's valence edge passes over one filled level for every 20 anions, which in oxides usually puts it 0.2 to 0.7 eV under the highest, and with nitrogen can put it further. Its conduction edge passes over up to as many empty levels that are spread over fewer than ten atoms.", "run_times": ["r²SCAN and HSE06 on the channel's crystal (8 atoms): 8 s on 16 vCPUs (Intel Xeon).", "melt, quench and vibrations of the glass with PET-MAD, 6 runs (116 atoms): 1,547 to 3,059 s each on 4 vCPUs (AMD EPYC).", "r²SCAN relaxation of the glass in the DFT code, 6 runs (116 atoms): 256 to 1,118 s each on 16 vCPUs (AMD EPYC, Intel Xeon).", "levels of the glass in the DFT code, once with HSE06 and twice with dielectric-dependent PBE0, 6 runs (116 atoms): 497 to 1,240 s each on 16 vCPUs (AMD EPYC, Intel Xeon).", "melt and quench of the insulator on the channel with PET-MAD, 10 runs (267 atoms): 672 to 1,689 s each on 16 vCPUs (AMD EPYC, Intel Xeon).", "r²SCAN relaxation of the stack in the DFT code, 10 runs (363 atoms): 259 to 654 s each on 16 vCPUs (AMD EPYC, Intel Xeon)."]}